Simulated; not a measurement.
{"reaction": "[BMe2(SMe)]2 → 2 BMe2(SMe)", "what": "Splitting the dimer of (methanethiolato)dimethylborane, in the gas", "ligands": {"Me": "methyl", "SMe": "methanethiolato"}, "about": "Each species is calculated as one uncharged molecule in vacuum, in its lowest form found, whatever its form in a real solid, liquid or vapour. Molecules are chosen to fill series, and some have never been made.", "series": ["Splitting the dimer of MMe2(SMe), in the gas", "Splitting the dimer of B(SMe)Z2, in the gas", "Splitting the dimer of BMe2Z, in the gas"], "method": {"program": "The DFT code, in Gaussian basis sets, with all electrons and scalar relativity (X2C).", "structures": "Shapes, conformers and spins were searched with the learned potential OrbMol-v2. The lowest few of each spin were then relaxed in PBE0-D3(BJ), which also gave the harmonic vibrations. That used x2c-TZVPPall on C and H, and the energies' basis on other atoms.", "energies": "Single points on those structures, each with a search for lower electronic states, in x2c-TZVPPall (quadruple zeta from K on) with added diffuse functions, and with no counterpoise correction. Open shells are unrestricted, and so is a singlet where that lowers it. Each species has the spin that is lowest in ωB97M-V, which is the main method. ωB97M(2) is a double hybrid.", "CCSD(T)": "On restricted Hartree–Fock orbitals, in x2c-TZVPPall, plus MP2's change on going to x2c-QZVPPall with added diffuse functions. Hf to Hg instead have cc-pwCVTZ-PP and cc-pwCVQZ-PP, with core potentials. The valence is correlated, with any shells just under it, and the rest is frozen. It isn't extrapolated to a complete basis.", "thermal_terms": "An ideal gas at 1 bar, of rigid rotors with PBE0-D3(BJ)'s unscaled harmonic vibrations. The entropy of modes under about 100 cm⁻¹ is damped by Grimme's formula. Only one conformer counts, so entropies and free energies of floppy molecules are rough. All the methods share these terms, and the spin–orbit shift.", "charges_and_bond_orders": "Intrinsic charges and spin populations come from the DFT code's own form of intrinsic atomic orbitals, and bond orders are Wiberg–Mayer indices in similar orbitals.", "spin_orbit_coupling": "Only degenerate radicals' first-order lowering is counted, from their PBE0 orbitals, or for a free atom from the DFT code's built-in PBE atom."}, "check_against_measurements": "This reaction counts as unchecked, as the check had too few cases like it. On 20 measured enthalpies of splitting dimers (halides of Li, Na, K, Al, Ga, In, Sn and Fe, and Al2Me6), ωB97M-V is off by a mean of 5 kJ/mol (3.1%), and passes the marks that were set beforehand.", "check_of_the_search": "Of 139 random reactions that were searched again, with 2.5 times the effort and other random starts, 0 of 263 species and 2 of 32 saddles came out over 4 kJ/mol lower. The largest fall in a barrier was 41 kJ/mol (13%). The reaction enthalpies moved by a mean of 0.1 kJ/mol (0.04%). That leaves out 1 whose repeat hadn't ended.", "products_less_reactants": {"enthalpy_at_298_K_kJ_per_mol": {"ωB97M-V": 34.9, "PBE0-D3(BJ)": 50.0, "r²SCAN-D4": 34.8, "ωB97M(2)": 36.7, "CCSD(T)": 39.7}, "agreement": "The 5 values agree on its sign. They span 15 kJ/mol, or 44% of ωB97M-V's.", "its_parts_kJ_per_mol": {"ωB97M-V electronic energy": 41.8, "spin–orbit shift": 0.0, "PBE0-D3(BJ) zero-point energy": -10.7, "heating to 298 K": 3.9}, "PBE0-D3(BJ)_entropy_at_298_K_J_per_mol_K": 229, "ωB97M-V_Gibbs_energy_at_1_bar_kJ_per_mol": {"298 K": -33, "500 K": -77, "700 K": -119}, "D3(BJ)_dispersion's_part_of_PBE0's_value_kJ_per_mol": 33.3}, "ceilings_on_the_rate": {"method": "A rough ceiling, as no path was searched: the equilibrium constant, times the rate at which the two products would rejoin if every collision of hard spheres 5 Å across did so, and at most kT/h. A barrier to rejoining, a change of spin or the need to line up makes the real rate lower, perhaps by powers of ten. It's the forward rate alone, in the high-pressure limit, so a small molecule at a reactor's pressure can be far slower, and a surface far faster. The rates aren't checked against measurements, and an error of 10 kJ/mol changes one 8-fold at 300 °C. The methods share their entropies, whose error can be tenfold too, and isn't in the spread.", "200 °C": "In every method it's at the cap that kT/h sets, 10^13.0 per s, so the energies don't limit it.", "300 °C": "In every method it's at the cap that kT/h sets, 10^13.1 per s, so the energies don't limit it.", "400 °C": "In every method it's at the cap that kT/h sets, 10^13.1 per s, so the energies don't limit it."}, "species": [{"species": "[BMe2(SMe)]2", "name": "(methanethiolato)dimethylborane dimer", "formula": "C6H18B2S2", "spin": "singlet", "starts_relaxed": {"by the learned potential": 64, "by DFT, until clearly higher": 5}, "in_PBE0-D3(BJ)": {"bonds_to_the_centre": [{"ligand": "Me", "count": 4, "distances_Å": {"B–C": 1.59}, "bond_order": 1.01, "relaxed_force_constant_N_per_m": 339, "ligand's_intrinsic_charge_e": -0.15}, {"ligand": "SMe", "count": 2, "binds": "bridging", "distances_Å": {"B–S": [1.995, 1.995]}, "sum_of_those_bonds'_orders": 1.6, "ligand's_intrinsic_charge_e": 0.27}], "angles_degrees": {"C–B–C": [116], "C–B–S": [108, 114], "S–B–S": [95]}, "distance_between_the_centres_Å": 2.665, "bond_order_between_the_centres": 0.03, "centre's_charge_e": {"intrinsic": 0.03, "Bader": 1.81}, "dipole_moment_D": 2.89, "highest_filled_level_eV": -7.09, "orbital_gap_eV": 6.66, "zero_point_energy_kJ_per_mol": 622.5, "entropy_at_298_K_J_per_mol_K": 493, "strongest_harmonic_infrared_bands_[cm⁻¹,km/mol]": [[979, 110], [1018, 162], [1328, 84], [3101, 66], [3111, 86]], "atoms_Å": "B 0.000 0.000 0.000; C -0.430 1.464 -0.448; H 0.145 2.207 0.115; H -0.186 1.615 -1.504; H -1.486 1.712 -0.322; C 1.541 -0.370 -0.179; H 1.810 -1.381 0.135; H 1.830 -0.273 -1.230; H 2.162 0.322 0.398; C -1.893 0.630 2.284; S -0.516 -0.455 1.872; H -2.619 0.687 1.478; H -1.495 1.623 2.486; H -2.374 0.244 3.180; B -1.326 -2.071 1.028; C -0.329 -3.292 1.272; H -0.661 -4.166 0.702; H -0.330 -3.570 2.330; H 0.709 -3.102 0.991; C -2.846 -2.312 1.425; H -3.524 -1.472 1.256; H -2.915 -2.572 2.486; H -3.245 -3.165 0.868; C -2.631 -0.696 -1.338; S -1.071 -1.452 -0.851; H -3.027 -0.048 -0.562; H -2.461 -0.117 -2.243; H -3.344 -1.491 -1.546"}}, {"species": "BMe2(SMe)", "name": "(methanethiolato)dimethylborane", "formula": "C3H9BS", "spin": "singlet", "starts_relaxed": {"by the learned potential": 24, "by DFT, until clearly higher": 1}, "in_PBE0-D3(BJ)": {"bonds_to_the_centre": [{"ligand": "Me", "count": 2, "distances_Å": {"B–C": 1.568}, "bond_order": 1.03, "relaxed_force_constant_N_per_m": 371, "ligand's_intrinsic_charge_e": -0.12}, {"ligand": "SMe", "count": 1, "distances_Å": {"B–S": 1.787}, "bond_order": 1.37, "relaxed_force_constant_N_per_m": 324, "ligand's_intrinsic_charge_e": 0.07}], "angles_degrees": {"C–B–C": [122], "C–B–S": [116, 122]}, "centre's_charge_e": {"intrinsic": 0.17, "Bader": 1.92}, "dipole_moment_D": 1.48, "highest_filled_level_eV": -7.24, "orbital_gap_eV": 6.97, "zero_point_energy_kJ_per_mol": 305.9, "entropy_at_298_K_J_per_mol_K": 361, "strongest_harmonic_infrared_bands_[cm⁻¹,km/mol]": [[1118, 157], [1164, 38], [1322, 26], [1331, 73], [3127, 39]], "atoms_Å": "B 0.000 0.000 0.000; C 1.074 -0.652 -0.938; H 2.076 -0.376 -0.592; H 0.992 -0.388 -1.993; H 1.024 -1.743 -0.851; C -0.047 -0.284 1.543; H 0.767 -0.930 1.877; H -0.006 0.642 2.125; H -0.991 -0.766 1.820; C -2.266 1.670 0.521; S -1.176 1.084 -0.796; H -2.772 0.837 1.006; H -3.011 2.319 0.063; H -1.708 2.240 1.262"}}], "notes_on_the_results": {"remarks": ["The dimer is bridged by 2 SMe."]}, "run_times": ["search over shapes, conformers and spins, with the learned potential OrbMol-v2, 2 runs (14 to 28 atoms): 52 to 253 s each on 4 vCPUs (AMD EPYC).", "PBE0-D3(BJ) relaxations and vibrations, in the DFT code (28 atoms): 201 s on 16 vCPUs (AMD EPYC).", "single points in four functionals, with PBE0's charges and bond orders, in the DFT code (28 atoms): 130 s on 16 vCPUs (AMD EPYC).", "PBE0-D3(BJ) relaxations and vibrations, in the DFT code (14 atoms): 59 s on 4 vCPUs (AMD EPYC).", "single points in four functionals, with PBE0's charges and bond orders, in the DFT code (14 atoms): 79 s on 4 vCPUs (AMD EPYC).", "CCSD(T) in a triple-zeta basis, and MP2 in a quadruple-zeta one, in the DFT code (28 atoms): 30 s on one H200.", "CCSD(T) in a triple-zeta basis, and MP2 in a quadruple-zeta one, in the DFT code (14 atoms): 37 s on 16 vCPUs (AMD EPYC)."]}